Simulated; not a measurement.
{"formula": "W3MnB4", "space_group": "Pmm2", "property": "orbital make-up of the electronic states", "method": {"name": "r²SCAN, with Löwdin's projections of the states", "program": "our DFT code", "known_error": "In our tests on 61 crystals, our DFT code and VASP agreed within 0.05 eV on a centre and 1 point on a share nine times in ten, but another choice of orbitals often changes a share by 10 to 60% of itself, and typically moves a centre by 0.1 eV, or by 0.3 for an early metal's d and 0.7 for a metal's p."}, "notes": ["Our DFT code projects the states on free atoms' orbitals, made orthogonal by Löwdin's method, and our own script averages over energy, so counts and shares are approximate.", "A shell's centre is the mean energy of the middle 80% of its filled states, over all its element's atoms, and its marks are the means around their 10% and 90% points. Its count includes its share of the bonds, so a formally empty shell has one too.", "Energies are from the Fermi level, and states are counted down to −12 eV, or −17 for W 5d and B 2p. A shell may have gaps between its marks, so its centre is a mean and needn't be a level. Weight in a distant band can pull a mark far out, and the centre too.", "Densities of states are of both spins, and are converged to about 5%, except beside narrow peaks and in dips. Those at the Fermi level are averaged over about 0.1 eV, so beside a steep edge they take in its tail.", "The rest of the states lies in shells that aren't named, such as most elements' outer s, or in no orbital, as between the atoms. Most metals' empty p shells aren't projected on, so their neighbours' counts and shares take in part of that weight.", "These states are calculated without spin–orbit coupling, which would split W 5d.", "The remaining notes are on the crystal's structure and ground state.", "r²SCAN can give a metal moments that are too large, or that the real one lacks, and can choose the wrong order."], "values": {"filled_shells": {"W 5d": {"electrons_per_atom": 4.9, "centre_eV": -4.25, "lower_mark_eV": -8.5, "upper_mark_eV": -1.0}, "Mn 3d": {"electrons_per_atom": 5.7, "centre_eV": -2.99, "lower_mark_eV": -5.7, "upper_mark_eV": -0.9}, "B 2p": {"electrons_per_atom": 2.6, "centre_eV": -5.91, "lower_mark_eV": -10.3, "upper_mark_eV": -2.8}}, "states_at_the_fermi_level_per_eV_per_atom": 0.3, "mean_states_per_eV_per_atom_in_ranges_from_the_fermi_level": {"−1.5 to 0 eV": 0.32, "−0.3 to 0 eV": 0.32, "0 to 0.3 eV": 0.35, "0 to 1.5 eV": 0.41}, "shares_at_the_fermi_level_percent": {"W 5d": 56, "Mn 3d": 27, "B 2p": 13, "the rest": 4}, "states_at_the_fermi_level_per_eV_per_atom_of_its_element": {"W 5d": 0.45, "Mn 3d": 0.65, "B 2p": 0.078}}, "structure": {"cell": {"a": 3.068, "b": 3.138, "c": 8.272}, "sites": [["W", "1a", 0, 0, 0], ["W", "1b", 0, 0.5, 0.4893], ["W", "1c", 0.5, 0, 0.7022], ["Mn", "1d", 0.5, 0.5, 0.2102], ["B", "1a", 0, 0, 0.2773], ["B", "1b", 0, 0.5, 0.7913], ["B", "1c", 0.5, 0, 0.4005], ["B", "1d", 0.5, 0.5, 0.9181]], "relaxed_in": "r²SCAN", "starting_structure": "a calculated one from the Materials Project"}, "ground_state": {"method": "r²SCAN", "program": "our DFT code", "energy_above_hull_meV_per_atom": 5, "magnetic_order": "ferromagnetic"}, "notes_on_the_results": {"notes": ["Within 1.5 eV of the Fermi level the density of states, per eV and atom and averaged over about 0.1 eV, is highest (0.52) at the upper end of that range. Within 1.5 eV of the Fermi level it is lowest (0.25) at −1.15 eV."]}, "run_times": {"this_property": ["Our DFT code, r²SCAN single point with density of states, 2 runs (8 atoms, 3,528-point k-mesh for the density of states, spin-polarised): 59 s (660 k-points) and 1.7 min (2,023 k-points) on 16 vCPUs (AMD EPYC)."]}}